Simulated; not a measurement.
{"formula": "TiNbO4", "space_group": "C2/m", "property": "relaxed structure and formation energy", "method": {"name": "r²SCAN+U (U = 1.4 eV on Ti)", "program": "dft", "known_error": "On oxides and halides with a U in our tests, it missed measured formation enthalpies by 0.03 eV per atom and volumes by 1% on average. Its competing phases and elements may have used one too. Put on one zero, their energies agreed within 0.13 meV per atom in nine of ten, but about one magnetic run in fifty ended in another state."}, "notes": ["A learned potential took the relaxation's first steps, and DFT finished it. No distortion of lower symmetry was looked for, except any that an order of spins or orbitals brings, so the crystal may be unstable against one.", "The hull is built from a list of measured and predicted phases of these elements, in the same method. Most of those were relaxed by a learned potential and then loosely by DFT, which in a few left the potential's cell as it was.", "The energies of the metals with a U, and of O₂, F₂ and Cl₂, each have a shift that is fitted to measured formation enthalpies.", "A label such as O1 counts that element's sites, in the structure's order.", "The formation energy is relative to Ti's fitted energy, bcc Nb and O₂'s fitted energy.", "Its gap is called direct or indirect in the zone of the magnetic cell, which is twice as large as the crystal's primitive cell and folds its bands.", "In our tests on six oxides and oxyhalides of Ti or V with one d electron, the gap in r²SCAN with a U was 0.1 to 0.7 eV too narrow in three, but about 0.8 too wide in the three whose measured gaps are only 0.1 to 0.2 eV.", "r²SCAN+U can choose the wrong magnetic order, or give one to a crystal that really has none.", "A U can give moments to a compound with one d electron that really has none, as it does the metal SrVO₃, and VO₂, whose ions really pair."], "caution": "Some of these results are doubtful; see the notes after them.", "structure": {"cell": {"a": 12.516, "b": 3.92, "c": 6.696, "beta": 106.3}, "sites": [["Ti", "4i", 0.202, 0, 0.3055], ["Nb", "4i", 0.1031, 0, 0.7236], ["O", "4i", 0.0536, 0, 0.362], ["O", "4i", 0.1375, 0, 0.0056], ["O", "4i", 0.2524, 0, 0.6403], ["O", "4i", 0.3688, 0, 0.3023]], "relaxed_in": "r²SCAN+U (U = 1.4 eV on Ti)", "before_relaxation": {"source": "a calculated one from the Alexandria database", "space_group": "C2/m", "cell": {"a": 12.359, "b": 3.976, "c": 6.726, "beta": 107.35}, "sites": [["Ti", "4i", 0.2034, 0, 0.3048], ["Nb", "4i", 0.1074, 0, 0.7212], ["O", "4i", 0.0582, 0, 0.3586], ["O", "4i", 0.1456, 0, 0.0135], ["O", "4i", 0.2649, 0, 0.6492], ["O", "4i", 0.3723, 0, 0.3145]]}}, "values": {"formation_energy_eV_per_atom": -3.109, "energy_above_hull_meV_per_atom": 0, "band_gap_eV": 0.8, "gap_is_direct": false, "least_direct_gap_eV": 0.88, "density_g_per_cm3": 4.31, "volume_Å3_per_atom": 13.14, "magnetic_order": "antiferromagnetic", "kind_of_order_is_decided_in_this_method": true, "net_moment_μB_per_formula_unit": 0.0, "dimensions_of_bonding": 3, "is_polar": false, "nearest_neighbours_Å": {"Nb–O": 1.81, "Ti–O": 1.94}, "neighbours": {"Ti": "6 O at 1.94 to 2.15 Å [TiO₆ octahedron, uneven bonds, angles 77 to 101°]", "Nb": "6 O at 1.81 to 2.32 Å [NbO₆ octahedron, uneven bonds, angles 74 to 108°]", "O1": "2 Nb at 1.88 and 2.32 Å and 1 Ti at 2.00 Å", "O2": "1 Nb at 1.81 Å and 1 Ti at 1.94 Å (Nb–O–Ti 170°)", "O3": "3 Ti (2 at 2.05 and 1 at 2.15 Å) and 1 Nb at 2.09 Å", "O4": "2 Nb at 2.01 Å and 1 Ti at 2.09 Å"}, "shortest_distances_of_other_pairs_Å": {"Ti–Nb": 3.18, "Ti–Ti": 3.21, "Nb–Nb": 3.36}, "lowest_mixture_of_other_formulas": [{"formula": "Ti15NbO32", "space_group": "P-4m2", "share_of_atoms": 0.533, "formation_energy_eV_per_atom": -3.277, "structure_is_from": "the Materials Project"}, {"formula": "NbO2", "space_group": "I4_1/a", "share_of_atoms": 0.467, "formation_energy_eV_per_atom": -2.891, "structure_is_from": "the Materials Project"}], "energy_above_that_mixture_meV_per_atom": -12}, "notes_on_the_results": {"notes": ["Through its 6 O, Ti shares edges with 2 Ti and 3 Nb, and corners with 2 Ti (Ti–O–Ti 147°) and 2 Nb. Through its 6 O, Nb shares edges with 3 Ti and 1 Nb, and corners with 2 Ti and 2 Nb (Nb–O–Nb 155°).", "Another structure of this formula, one built by analogy with a form of TiTaO₄, in space group I4_1md, lies 1 meV per atom above the crystal, which counts as a tie, and its volume is about 13% smaller.", "Occupations of the d shells' natural orbitals, out of 1 for each spin, with U = 1.4 eV on Ti: Ti, majority 0.91, 0.23, 0.20, 0.12, 0.11 and minority 0.21, 0.20, 0.11, 0.10, 0.08.", "The electrons with a U may settle in several states, and this is the lowest that a search found in this cell."]}, "run_times": {"relaxation_and_ground_state": ["The learned potential PET-MAD, first guess at the structure, which DFT may not use (12 atoms): 10 s on 4 vCPUs (Intel Xeon).", "r²SCAN+U single point, 9 runs: from 9 s (12 atoms, 135 k-points, light settings) to 27 s (12 atoms, 135 k-points, spin-polarised, light settings) on 4 vCPUs (AMD EPYC), summing to 2.1 min.", "r²SCAN+U single point, 14 runs (spin-polarised): from 8 s (24 atoms, 64 k-points, light settings) to 20 s (24 atoms, 144 k-points) on 16 vCPUs (AMD EPYC), summing to 3.1 min.", "r²SCAN+U search for the lowest filling of the orbitals, 2 runs (spin-polarised, light settings): 15 s (24 atoms, 12 k-points) and 35 s (12 atoms, 16 k-points) on 4 vCPUs (AMD EPYC).", "r²SCAN+U relaxation, 4 runs: from 12 s (12 atoms, 135 k-points, 9 steps) to 42 s (24 atoms, 72 k-points, spin-polarised, 7 steps) on 16 vCPUs (AMD EPYC), summing to 91 s.", "r²SCAN+U single point with band energies, 3 runs (24 atoms, 144 k-points, spin-polarised): from 27 s (bands at 37 k-points) to 53 s (bands at 196 k-points) on 16 vCPUs (AMD EPYC), summing to 1.8 min.", "Together these used 1.9 vCPU-hours."]}}